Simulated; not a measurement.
{"formula": "LaTa2Fe3", "space_group": "P4/mmm", "property": "magnetic moments under pressure", "method": {"name": "r²SCAN, from cells of slightly less and more volume with the shape and atoms relaxed, at 0 K", "program": "dft", "known_error": "In our tests of r²SCAN on three strongly magnetic metals, the net moment's fall with pressure was within 12% of the measured one in two of them, but three times too small in YFe₂, and in 29 crystals whose d ln m/d ln V was 1 or more, another meta-GGA found no magnetic order in half, and typically differed by a factor of two in the rest."}, "notes": ["The values leave out spin–orbit coupling.", "The remaining notes are on the crystal's structure and ground state.", "r²SCAN puts the magnetic metals Cr, Fe and Co too low in energy beside many of their compounds, so one that has been made can seem unstable, most of all where that element is among its competing phases.", "r²SCAN can give a metal moments that are too large, or that the real one lacks, and can choose the wrong order."], "caution": "Some of these results are doubtful; see the notes after them.", "structure": {"cell": {"a": 3.133, "c": 10.148}, "sites": [["La", "1a", 0, 0, 0], ["Ta", "2g", 0, 0, 0.3493], ["Fe", "1d", 0.5, 0.5, 0.5], ["Fe", "2h", 0.5, 0.5, 0.2201]], "relaxed_in": "r²SCAN", "starting_structure": "a guess, made by putting other elements into a known structure and scaling its cell"}, "values": {"log_moment_slope_with_log_volume": 3.02, "hydrostatic_bulk_modulus_GPa": 114}, "ground_state": {"method": "r²SCAN", "program": "dft", "energy_above_hull_meV_per_atom": 225, "magnetic_order": "ferrimagnetic"}, "notes_on_the_results": {"notes": ["With 2% less and more volume (steps of 0.02 in ln V), and the shape and atoms relaxed, in the same magnetic order, the pressure changes by +2.46 and −2.08 GPa, which is a bulk modulus of 114 GPa. Each 1% of volume changes a by 0.33% and c by 0.35%.", "The integral of the spin density's size, which is 1.09 μB per atom, changes by −5.61% when squeezed and by +6.48% when stretched, so d ln m/d ln V is 3.02. The net moment changes by −0.070 and +0.091 μB per formula unit.", "Its elastic constants didn't settle whether the structure is mechanically stable, and these results are for it with its symmetry kept."]}, "run_times": {"this_property": ["r²SCAN relaxation in a fixed cell, 7 runs (6 atoms, 864 k-points, spin-polarised): from 9 s (2 steps) to 31 s (3 steps) on 16 vCPUs, summing to 2.0 min."]}}